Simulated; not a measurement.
{"formula": "Ca12Al14O33", "space_group": "I-4", "property": "the optical frequencies, with the atoms that move in each", "method": {"name": "lattice dynamics at Γ, starting from the crystal as relaxed in rev-vdW-DF2", "program": "VASP 6.6.1", "run_in": "rev-vdW-DF2", "as_run": ["VASP calculated the vibrations at Γ from displacements in rev-vdW-DF2, for the relaxed crystal."], "in_general": "The harmonic frequencies at the zone centre of the primitive cell are calculated in the ground state's own method and magnetic order, for a metal or an insulator. They leave out the longitudinal shift, anharmonicity and the rest of the zone, so they can't show that a crystal is stable. Against 15 or more crystals' measurements, r²SCAN's and HSE06's highest frequency was typically 2 or 3% off, more if soft. Our DFT code gives the force constants, or VASP the forces on displaced atoms, from which our own scripts take them. The scripts impose the crystal's symmetry and the acoustic sum rule, and find the modes.", "caveats": ["The real crystal has an extra oxide ion in a sixth of its cages, at random. This is an ordered model of it."]}, "notes": ["VASP calculated the vibrations at Γ from displacements in rev-vdW-DF2, for the relaxed crystal."], "values": {"lowest_optical_vibration_at_Γ_in_cm⁻¹": 37, "highest_vibration_at_Γ_without_the_longitudinal_shift_in_cm⁻¹": 909}, "structure": {"cell": {"a": 12.043, "c": 11.941}, "sites": [["Ca", "4e", 0, 0, 0.3218], ["Ca", "4f", 0, 0.5, 0.5144], ["Ca", "8g", 0.1115, 0.2471, 0.1227], ["Ca", "8g", 0.1353, 0.754, 0.6233], ["Al", "2a", 0, 0, 0], ["Al", "2c", 0, 0.5, 0.25], ["Al", "8g", 0.0165, 0.7692, 0.8568], ["Al", "8g", 0.0181, 0.7305, 0.3925], ["Al", "8g", 0.1259, 0.2504, 0.6258], ["O", "2b", 0, 0, 0.5], ["O", "8g", 0.0351, 0.1904, 0.723], ["O", "8g", 0.0368, 0.309, 0.5254], ["O", "8g", 0.0591, 0.5968, 0.3414], ["O", "8g", 0.0611, 0.8931, 0.9212], ["O", "8g", 0.0677, 0.3185, 0.9366], ["O", "8g", 0.0696, 0.1935, 0.3066], ["O", "8g", 0.1475, 0.7114, 0.8145], ["O", "8g", 0.1539, 0.7793, 0.4285]], "relaxed_in": "rev-vdW-DF2", "starting_structure": "a calculated one from the Alexandria database"}, "notes_on_the_results": {"notes": ["Optical vibrations at Γ in cm⁻¹, each with the element that has the largest share of its kinetic energy: 37 (×2, 74% O), 71 (×2, 79% O), 72 (71% Ca), 99 (48% O), 118 (×2, 53% O), 131 (58% O), 132 (×2, 48% Ca), 138 (55% Ca), 143 (67% Ca), 148 (×2, 44% O), 151 (53% Ca), 152 (47% Ca), 153 (×2, 65% Ca), 154 (47% O), 157 (53% Ca), 164 (×2, 73% Ca), 165 (67% Ca), 169 (45% Ca), 172 (×2, 48% Ca), 174 (55% Ca), 176 (52% Ca), 179 (59% Ca), 181 (×2, 47% Ca), 181 (69% Ca), 182 (47% Ca), 188 (×2, 57% Ca), 199 (55% O), 200 (×2, 67% Ca), 202 (53% O), 208 (×2, 47% O), 213 (49% Ca), 217 (×2, 50% O), 227 (49% O), 231 (×2, 48% O), 232 (50% O), 233 (70% O), 241 (61% Ca), 242 (67% O), 244 (42% O), 245 (×2, 53% Ca), 254 (67% Ca), 254 (×2, 61% O), 257 (49% O), 258 (×2, 57% Ca), 263 (57% O), 263 (61% O), 266 (×2, 60% O), 267 (64% O), 270 (68% O), 274 (×2, 57% O), 279 (44% O), 287 (58% O), 287 (×2, 57% O), 288 (64% O), 296 (69% O), 300 (×2, 63% O), 302 (76% O), 308 (78% O), 309 (×2, 66% O), 315 (80% O), 325 (87% O), 332 (×2, 55% O), 334 (69% O), 340 (50% O), 341 (×2, 46% O), 344 (46% O), 350 (×2, 50% O), 351 (61% O), 365 (68% O), 370 (×2, 75% O), 376 (77% O), 376 (78% O), 387 (×2, 61% O), 391 (79% O), 397 (67% O), 399 (75% O), 402 (×2, 74% O), 404 (70% O), 408 (×2, 75% O), 413 (74% O), 423 (76% O), 428 (×2, 78% O), 430 (76% O), 430 (82% O), 435 (59% O), 443 (×2, 58% O), 493 (×2, 58% O), 502 (62% O), 505 (71% O), 508 (62% O), 529 (62% O), 548 (70% O), 559 (×2, 62% O), 560 (62% O), 563 (54% Al), 574 (×2, 50% Al), 581 (63% O), 591 (×2, 63% Al), 593 (56% Al), 603 (×2, 67% Al), 604 (55% Al), 615 (63% Al), 617 (70% Al), 626 (55% Al), 636 (×2, 62% Al), 753 (71% O), 763 (×2, 58% O), 764 (59% O), 794 (62% O), 795 (×2, 66% O), 799 (75% O), 804 (×2, 72% O), 805 (74% O), 817 (×2, 74% O), 823 (74% O), 832 (72% O), 833 (×2, 72% O), 833 (56% O), 834 (70% O), 856 (79% O), 861 (84% O), 863 (×2, 77% O), 863 (85% O), 871 (85% O), 876 (×2, 80% O), 891 (81% O), 894 (76% O), 905 (×2, 75% O), 909 (74% O). In a polar crystal these are the transverse frequencies.", "Each element's frequency in cm⁻¹, if one of its atoms moved in every primitive cell, all in step, with the other atoms held, as a root mean square over sites and directions: Ca 230, Al 533 and O 510. The root mean square of all the frequencies at Γ, with the three acoustic ones as zero, is 473 cm⁻¹."]}, "run_times": {"this_calculation": ["VASP, rev-vdW-DF2 forces in one displaced cell for Γ phonons, 90 runs (59 atoms, 3×3×3 k-mesh): 13 to 47 min each on 16 vCPUs, summing to 38 h."]}}